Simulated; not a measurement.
{"formula": "LaCo2Al2B", "space_group": "P4/mmm", "property": "Bader charges", "method": {"name": "r²SCAN, with Bader's analysis of the density", "program": "our DFT code", "known_error": "In our tests on over 100 crystals, our DFT code's and VASP's mean charges of an element differed by 0.01 e in the median, and by about 0.3 e at most, in perchlorates, where our DFT code's match a calculation with all the electrons."}, "notes": ["A Bader charge is not an oxidation state: in a salt it's usually smaller, and in an alloy it also counts how the atoms share the space.", "Our own script averages the atoms' charges, and gives any maximum of the density on a bond between two like atoms of a non-metal or metalloid to those atoms.", "Electrons between the atoms, as in an electride, count as an atom's unless the density has a maximum there.", "The remaining notes are on the crystal's structure and ground state.", "r²SCAN puts the magnetic metals Cr, Fe and Co too low in energy beside many of their compounds, so one that has been made can seem unstable, most of all where that element is among its competing phases.", "r²SCAN can give a metal moments that are too large, or that the real one lacks, and can choose the wrong order."], "caution": "The crystal's structure or ground state is in some doubt; see the notes after the results.", "values": {"mean_charges_e": {"La": 1.3, "Co": -1.27, "Al": 0.88, "B": -0.52}, "mean_basin_volumes_Å3": {"La": 21.8, "Co": 17.3, "Al": 12.7, "B": 10.0}}, "structure": {"cell": {"a": 4, "c": 5.732}, "sites": [["La", "1a", 0, 0, 0], ["Co", "2e", 0, 0.5, 0.5], ["Al", "2h", 0.5, 0.5, 0.2591], ["B", "1b", 0, 0, 0.5]], "relaxed_in": "r²SCAN", "starting_structure": "a calculated one from the Alexandria database"}, "ground_state": {"method": "r²SCAN", "program": "our DFT code", "energy_above_hull_meV_per_atom": 104, "magnetic_order": "ferromagnetic", "kind_of_order_is_decided_in_this_method": false}, "notes_on_the_results": {"notes": ["The remaining notes are on the crystal's structure and ground state.", "The magnetic order is undecided, since the lowest states are too close to rank with confidence."]}, "run_times": {"this_property": ["Our DFT code, r²SCAN single point with Bader charges (6 atoms, 1,176 k-points, spin-polarised): 59 s on 4 vCPUs (Intel Xeon)."]}}